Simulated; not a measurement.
{"formula": "Ca4TiN4", "space_group": "P-1", "property": "relaxed structure and formation energy", "method": {"name": "r²SCAN", "program": "dft", "known_error": "On compounds other than oxides and halides in our tests, it missed measured formation enthalpies by 0.06 eV per atom and volumes by 1.6% on average. Its competing phases and elements may have used any of our builds. Put on one zero, their energies agreed within 0.13 meV per atom in nine of ten, but about one magnetic run in fifty ended in another state."}, "notes": ["A learned potential took the relaxation's first steps, and DFT finished it. No distortion of lower symmetry was looked for, except any that an order of spins or orbitals brings, so the crystal may be unstable against one.", "The hull is built from a list of measured and predicted phases of these elements, in the same method. Most of those were relaxed by a learned potential and then loosely by DFT, which in a few left the potential's cell as it was.", "In our tests the cohesive energies of 22 transition metals missed by 0.4 eV per atom on average, and a compound carries its elements' errors in proportion.", "A label such as Ca1 counts that element's sites, in the structure's order.", "The formation energy is relative to fcc Ca, ω-Ti (lower in r²SCAN than its usual form) and N₂ molecules.", "Our list of phases has no other structure of this formula, so none was compared.", "The gap in r²SCAN is typically 20 to 30% too narrow, by our tests."], "values": {"formation_energy_eV_per_atom": -1.355, "energy_above_hull_meV_per_atom": 0, "cohesive_energy_eV_per_atom": 4.93, "band_gap_eV": 1.94, "gap_is_direct": false, "least_direct_gap_eV": 2.06, "density_g_per_cm3": 3.11, "volume_Å3_per_atom": 15.67, "magnetic_order": "none", "dimensions_of_bonding": 3, "is_polar": false, "nearest_neighbours_Å": {"Ti–N": 1.93, "Ca–N": 2.38}, "neighbours": {"Ca1": "5 N (4 at 2.41 to 2.55 and 1 at 2.87 Å) [distorted CaN₅ trigonal bipyramid]", "Ca2": "6 N (5 at 2.43 to 2.57 and 1 at 3.31 Å), 2 Ti at 3.09 and 3.15 Å and 8 Ca at 3.20 to 3.52 Å [1 more Ti at 3.36 Å]", "Ca3": "4 N at 2.38 to 2.47 Å [CaN₄, with angles of 88 to 130°]", "Ca4": "5 N at 2.40 to 2.49 Å [CaN₅ square pyramid]", "Ti": "4 N at 1.93 to 1.97 Å [TiN₄ tetrahedron, angles 103 to 118°]", "N1, N3 and N4": "1 Ti at 1.93 to 1.97 Å and 5 Ca at 2.39 to 2.57 Å", "N2": "1 Ti at 1.94 Å and 5 Ca (3 at 2.38 to 2.41, 1 at 2.87 and 1 at 3.31 Å)"}, "shortest_distances_of_other_pairs_Å": {"Ca–Ca": 3.14}, "lowest_mixture_of_other_formulas": [{"formula": "Ca7TiN6", "space_group": "Ibam", "share_of_atoms": 0.518, "formation_energy_eV_per_atom": -1.184, "structure_is_from": "the Materials Project"}, {"formula": "Ca5Ti2N6", "space_group": "P-1", "share_of_atoms": 0.481, "formation_energy_eV_per_atom": -1.433, "structure_is_by_analogy": true}], "energy_above_that_mixture_meV_per_atom": -51}, "measured": ["Measured at an unlisted temperature: a = 5.976 Å, b = 6.013 Å, c = 8.988 Å, α = 71.56°, β = 79.47° and γ = 68.26° (Journal of Solid State Chemistry 180, 31, 2007; COD 1528590). The relaxed volume is 0.6% smaller. In the measured cell, the relaxed fractional coordinates put every atom within 0.03 Å of its measured place.", "Measured: volume 15.77 Å³/atom (diffraction)."], "structure": {"cell": {"a": 5.972, "b": 6.009, "c": 8.957, "alpha": 71.69, "beta": 79.55, "gamma": 67.97}, "sites": [["Ca", "2i", 0.2287, 0.4204, 0.3231], ["Ca", "2i", 0.2358, 0.9543, 0.1063], ["Ca", "2i", 0.2611, 0.7703, 0.5189], ["Ca", "2i", 0.2706, 0.5191, 0.9274], ["Ti", "2i", 0.284, 0.1523, 0.7435], ["N", "2i", 0.0294, 0.2916, 0.8898], ["N", "2i", 0.1186, 0.1674, 0.5718], ["N", "2i", 0.482, 0.3649, 0.696], ["N", "2i", 0.487, 0.824, 0.8639]], "relaxed_in": "r²SCAN", "before_relaxation": {"source": "a measured one from the Crystallography Open Database", "space_group": "P-1", "cell": {"a": 5.976, "b": 6.013, "c": 8.988, "alpha": 71.56, "beta": 79.47, "gamma": 68.26}, "sites": [["Ca", "2i", 0.2249, 0.4215, 0.3236], ["Ca", "2i", 0.2352, 0.9542, 0.1076], ["Ca", "2i", 0.2642, 0.7722, 0.5189], ["Ca", "2i", 0.2705, 0.5205, 0.9263], ["Ti", "2i", 0.2839, 0.1523, 0.7443], ["N", "2i", 0.0294, 0.2908, 0.8911], ["N", "2i", 0.1155, 0.1685, 0.5737], ["N", "2i", 0.4814, 0.3669, 0.696], ["N", "2i", 0.4886, 0.824, 0.8624]]}}, "notes_on_the_results": {"notes": ["Through its 4 to 6 N, each Ca shares a face with 0 to 1 Ca, edges with 4 to 7 Ca and 0 to 3 Ti, and corners with 6 to 9 Ca (Ca–N–Ca 82 to 172°) and 0 to 4 Ti. Through its 4 N, Ti shares edges with 5 Ca, and corners with 10 Ca.", "The relaxed crystal is itself among the listed phases, one from the Materials Project, and the Materials Project or the COD lists a sample in its space group.", "No moments survive from a start with parallel spins.", "The band gap is indirect, from the zone-boundary point k = (0.5, 0.5, 0) to Γ. The least direct gap lies at Γ. Here k is in the reciprocal axes of the conventional cell."]}, "run_times": {"relaxation_and_ground_state": ["r²SCAN single point, 2 runs (18 atoms): 11 s (32 k-points, spin-polarised) and 12 s (144 k-points) on 16 vCPUs (AMD EPYC).", "r²SCAN relaxation (18 atoms, 32 k-points, 6 steps): 10 s on 16 vCPUs (AMD EPYC).", "r²SCAN single point with band energies, 2 runs (18 atoms, 32 k-points): 7 s (bands at 29 k-points) and 14 s (bands at 145 k-points) on 16 vCPUs (AMD EPYC).", "r²SCAN single point with band energies (18 atoms, 32 k-points, bands at 15 k-points): 14 s on 4 vCPUs (AMD EPYC).", "Together these used 15 vCPU-minutes."]}}